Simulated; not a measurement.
{"formula": "BaSrNi4Sn2", "space_group": "P-6m2", "property": "relaxed structure and formation energy", "method": {"name": "r²SCAN", "program": "dft", "known_error": "On alloys and other crystals with few anions or none in our tests, it missed measured formation enthalpies by 0.05 eV per atom and volumes by 1.5% on average. Its competing phases and elements may have used any of our builds. Put on one zero, their energies agreed within 0.13 meV per atom in nine of ten, but about one magnetic run in fifty ended in another state."}, "notes": ["A learned potential took the relaxation's first steps, and DFT finished it. No distortion of lower symmetry was looked for, except any that an order of spins or orbitals brings, so the crystal may be unstable against one.", "The values with spin–orbit coupling rest on a further run, with no atom moved. All the others leave it out.", "The hull is built from a list of measured and predicted phases of these elements, in the same method. Most of those were relaxed by a learned potential and then loosely by DFT, which in a few left the potential's cell as it was.", "In our tests the cohesive energies of 22 transition metals missed by 0.4 eV per atom on average, and a compound carries its elements' errors in proportion.", "The states at the Fermi level are averaged over about 0.1 eV.", "A label such as Ni1 counts that element's sites, in the structure's order.", "Our list of phases has no other structure of this formula, so none was compared.", "r²SCAN puts grey tin, the reference for Sn, about 0.1 eV per atom too far below white tin, the metal (against the real difference in Mehl et al., arXiv:2010.07168). So a metal's formation energy can be about 0.1 eV too high for each Sn atom, as our fit to measured intermetallics also finds, with a wide scatter. That changes its energy above the hull only where elemental Sn is a competing phase."], "structure": {"cell": {"a": 4.366, "c": 10.86}, "sites": [["Ba", "1a", 0, 0, 0], ["Sr", "1d", "1/3", "2/3", 0.5], ["Ni", "2g", 0, 0, 0.286], ["Ni", "2h", "1/3", "2/3", 0.2283], ["Sn", "2i", "2/3", "1/3", 0.259]], "relaxed_in": "r²SCAN", "before_relaxation": {"source": "a calculated one from the Open Quantum Materials Database", "space_group": "P-6m2", "cell": {"a": 4.403, "c": 10.847}, "sites": [["Ba", "1a", 0, 0, 0], ["Sr", "1d", "1/3", "2/3", 0.5], ["Ni", "2g", 0, 0, 0.2885], ["Ni", "2h", "1/3", "2/3", 0.2285], ["Sn", "2i", "2/3", "1/3", 0.2595]]}}, "values": {"formation_energy_eV_per_atom": -0.308, "energy_above_hull_meV_per_atom": 102, "cohesive_energy_eV_per_atom": 3.93, "band_gap_eV": 0.0, "states_at_fermi_level_per_eV_per_atom": 0.66, "unenhanced_sommerfeld_coefficient_mJ_per_K2_per_mol_of_atoms": 1.57, "density_g_per_cm3": 6.46, "volume_Å3_per_atom": 22.41, "magnetic_order": "none", "formation_energy_with_spin_orbit_eV_per_atom": -0.309, "band_gap_with_spin_orbit_eV": 0.0, "states_at_fermi_level_with_spin_orbit_per_eV_per_atom": 0.67, "dimensions_of_bonding": 3, "is_polar": false, "nearest_neighbours_Å": {"Ni–Sn": 2.54, "Sr–Ni": 2.95, "Ba–Ni": 3.11}, "neighbours": {"Ba": "8 Ni (2 at 3.11 and 6 at 3.54 Å, the nearest two 180° apart) and 6 Sn at 3.78 Å", "Sr": "8 Ni (2 at 2.95 and 6 at 3.43 Å, the nearest two 180° apart) and 6 Sn at 3.63 Å", "Ni1": "3 Sn at 2.54 Å, 3 Ni at 2.60 Å, 1 Ba at 3.11 Å and 3 Sr at 3.43 Å", "Ni2": "3 Sn at 2.54 Å, 3 Ni at 2.60 Å, 1 Sr at 2.95 Å and 3 Ba at 3.54 Å", "Sn": "6 Ni at 2.54 Å, 3 Sr at 3.63 Å and 3 Ba at 3.78 Å [distorted icosahedron]"}, "lowest_mixture_of_other_formulas": [{"formula": "Ni", "share_of_atoms": 0.5}, {"formula": "BaSn", "space_group": "Cmcm", "share_of_atoms": 0.25, "formation_energy_eV_per_atom": -0.846, "structure_is_from": "the Materials Project"}, {"formula": "SrSn", "space_group": "Cmcm", "share_of_atoms": 0.25, "formation_energy_eV_per_atom": -0.795, "structure_is_from": "the Materials Project"}], "energy_above_that_mixture_meV_per_atom": 102}, "notes_on_the_results": {"notes": ["The formation energy is relative to bcc Ba, fcc Sr (ferromagnetic in r²SCAN, unlike the real metal; the moments lower that metal by about 8 meV per Sr atom), ferromagnetic fcc Ni and grey Sn.", "No lower state came from starting with parallel or opposed spins."]}, "run_times": {"relaxation_and_ground_state": ["The learned potential PET-OMat, first guess at the structure, which DFT may not use (8 atoms): 6 s on 4 vCPUs (Intel Xeon).", "r²SCAN single point, 10 runs: from 11 s (8 atoms, 256 k-points, light settings) to 51 s (16 atoms, 128 k-points, spin-polarised, light settings) on 4 vCPUs, summing to 4.1 min.", "r²SCAN single point (16 atoms, 128 k-points, spin-polarised, light settings): 19 s on 16 vCPUs (AMD EPYC).", "r²SCAN relaxation (8 atoms, 324 k-points, 5 steps): 30 s on 4 vCPUs (AMD EPYC).", "r²SCAN single point with band energies (8 atoms, 324 k-points, bands at 120 k-points): 67 s on 4 vCPUs (Intel Xeon).", "r²SCAN single point with density of states (8 atoms, 147 k-points, 1,176-point k-mesh for the density of states): 32 s on 4 vCPUs (Intel Xeon).", "r²SCAN+SOC single point with density of states (8 atoms, 147 k-points, 1,176-point k-mesh for the density of states): 23 s on 16 vCPUs (AMD EPYC).", "Together these used 36 vCPU-minutes."]}}